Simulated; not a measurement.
{"step": "H in the N vacancy → the vacancy + H on a nearby anion, in a cell of charge +2", "site": "a vacancy of N", "place": "1.4 Å into the amorphous Si₃N₄ from interface 2, the N face, (000-1), of Al₀.₂₅Ga₀.₇₅N under Si₃N₄", "stack": "Si₃N₄ on the polar faces of Al₀.₂₅Ga₀.₇₅N", "series": ["the reactions of one N vacancy (at N274, a vacancy of N) in a stack of Si₃N₄ on the polar faces of Al₀.₂₅Ga₀.₇₅N, by the reagent", "the step H in the N vacancy → the vacancy + H on a nearby anion, in a cell of charge +2, at the N vacancy of amorphous Si₃N₄ in a stack of Si₃N₄ on the polar faces of Al₀.₂₅Ga₀.₇₅N, by its depth at interface 2, the N face, (000-1), of Al₀.₂₅Ga₀.₇₅N under Si₃N₄", "H in the N vacancy → the vacancy + H on a nearby anion, in a cell of charge +2, at the vacancy that N274 leaves in a stack of Si₃N₄ on the polar faces of Al₀.₂₅Ga₀.₇₅N, and in stacks of the same bonding, by the channel's share of Al"], "model": "The clean cell has 292 atoms and is 11.5 × 11.5 Å in the plane. It repeats 12 Å of Al₀.₂₅Ga₀.₇₅N and 11 Å of amorphous Si₃N₄, with no vacuum. In the plane the Al₀.₂₅Ga₀.₇₅N has r²SCAN's lattice constant of GaN (a = 3.184 Å). About a quarter of each plane's cations are Al, at random, but its band edges are an ordered alloy's. The film is one small network of about 3.0 g/cm³, which stands in for the glass. 10% of its atoms are H, which its band edges and permittivity leave out. Interface 1 has ten Ga–N and three Al–N bonds to the film. Interface 2 has seven N–Si bonds to the film, with three threefold N atoms left unbonded to it. Both faces' bonding was chosen by counting electrons, to fill every bond and to offset the crystal's polarisation. In r²SCAN the highest filled level, which lies mostly on N in the film, is 0.5 eV over the channel's valence edge. The cell has one twofold N atom, five fourfold N atoms and one fivefold Si atom. The cell has the bonds of a model of Si₃N₄ on the polar faces of GaN. That is one of 48 networks that were annealed by switching bonds under a model of springs, with 21 H atoms on chosen sorts of site. The learned potential PET-MAD relaxed the lowest, and r²SCAN chose among eight for a low energy, a clean gap, a small field in the channel and a usual density. The cell was aged until 47 anneals and pushes with PET-MAD proposed nothing that r²SCAN put 0.01 eV lower. r²SCAN then relaxed its atoms and its period. A real interface has many local structures, and this is only one.", "method": "Plane-wave PAW DFT in our DFT code, with waves that fade out about a cutoff of 510 eV and end at 561, the one k-point (¼, ¼, ¼) and 0.01 eV of Gaussian smearing. A model of springs sketched routes for this step, with its possible partners and the sides from which they meet. A learned potential followed those, and proposed 4 routes. The meta-GGA r²SCAN took a single point at each one's top, and relaxed the ends of the lowest 1, with all atoms free in a fixed lattice. It ran a climbing-image nudged elastic band of five inner images on 1 of them. That path dipped under an end, so it was run again from the dip. The screened hybrid HSE06 then relaxed that route's ends and band again. The values in the double range-separated hybrid HISS are single points on HSE06's structures. A charge's periodic images are removed by this study's own solution of Komsa and Pasquarello's model for layered dielectrics. In each structure that model's Gaussian charge was moved across the layers by its fitted dipole over that charge, and by 4 Å at most. The dipole was fitted again there, and that correction is the one used unless it gave a lower energy. A band edge is the bulk's in the same functional, lined up by the potential in its layer. Every functional's start, top and end were solved with a search for lower electronic states. This is one step at one site of one model, and another mechanism can be lower. The energies have no vibrations, tunnelling or temperature.", "known_errors": "Against 10 measured activation energies of H₂'s reaction with dangling bonds and of the H's loss, with zero-point terms, HSE06 was 0.35 eV off on average (16% of their size). That missed our marks, but beat predicting no change between like cases. The others' mean misses were: HISS 0.36 eV (17%), r²SCAN 0.39 eV (18%). At the Si and Ge of a channel, its barriers counted from H₂ in the gas were on average 0.33 eV too low (21%), and its energies to free an H atom 0.48 eV too high (18%). Some of the measured barriers count from H₂ dissolved in the oxide, which could move that first error by 0.1 eV (6%) either way. Those are all in Si, SiGe, SiC or SiO₂, and no other material's, passivant's or step's energy was checked. In 162 cases drawn at random, a wider search from another seed found a top over 0.1 eV lower in r²SCAN for 11, by up to 1.05 eV (65% of its barrier). In 124 cases, VASP's r²SCAN barrier on the same structures differed by 0.01 eV on average (0.9%).", "conventions": "The reaction energy is the end's less the start's. Each is this route's own local minimum, with the reactants or the products side by side, and their lowest form can lie well under it. Atoms keep their numbers in the clean stack, but for added ones and the site's own H, which follow those, and z runs across the layers. Each near atom is given in one periodic image, so a bond may cross the cell's edge. An IAO charge is an atom's charge in our DFT code's intrinsic atomic orbitals. This thin cell's gap is wider than the bulk's, so it can hold a carrier on atoms that it would leave in a thick layer.", "bonds_in_HSE06": {"broken": ["Si187–H293", "Si192–H293"], "formed": ["N1–H293", "Si187–Si192"]}, "barrier_eV": {"HSE06": 1.19, "HISS": 1.49, "r²SCAN": 1.14}, "reverse_barrier_eV": {"HSE06": 2.58, "HISS": 2.85, "r²SCAN": 2.4}, "reaction_energy_eV": {"HSE06": -1.39, "HISS": -1.36, "r²SCAN": -1.26}, "agreement_of_the_functionals": {"spread_of_the_barrier": "0.35 eV, or 29% of HSE06's barrier", "all_give_the_reaction_energy_one_sign": true}, "paths": {"HSE06": {"distance_along_it_angstrom": [0.0, 0.57, 1.32, 1.8, 2.25, 2.74, 3.16], "uncorrected_energy_eV": [0.0, 0.2, 1.18, -0.07, -1.04, -1.38, -1.43], "lengths_angstrom": {"N1–H293": [3.01, 2.62, 1.76, 1.18, 1.04, 1.02, 1.02], "Si187–Si192": [2.85, 2.79, 2.62, 2.51, 2.43, 2.4, 2.39], "Si187–H293": [1.65, 1.7, 2.02, 2.37, 2.66, 2.91, 3.02], "Si192–H293": [1.61, 1.68, 2.09, 2.42, 2.8, 3.21, 3.36], "N292–H293": [2.72, 2.73, 2.78, 2.92, 2.95, 2.93, 2.94]}}, "r²SCAN": {"distance_along_it_angstrom": [0.0, 0.61, 1.29, 1.76, 2.22, 2.7, 3.09], "uncorrected_energy_eV": [0.0, 0.28, 1.13, 0.03, -0.95, -1.26, -1.29], "lengths_angstrom": {"N1–H293": [3.01, 2.53, 1.78, 1.2, 1.04, 1.02, 1.02], "Si187–Si192": [2.85, 2.77, 2.61, 2.5, 2.43, 2.4, 2.4], "Si187–H293": [1.65, 1.7, 2.01, 2.36, 2.66, 2.9, 3.0], "Si192–H293": [1.61, 1.73, 2.1, 2.42, 2.82, 3.21, 3.35], "N292–H293": [2.72, 2.72, 2.77, 2.91, 2.94, 2.93, 2.93]}}}, "hydrogen's_vibrations_in_r²SCAN": {"moving_atoms_with_all_others_held": ["H293"], "harmonic_modes_per_cm": {"start": [862, 1261, 1788], "top": ["1208i", 993, 1059], "end": [878, 922, 3280]}, "zero_point_energy_to_add_eV": {"barrier": {"H": -0.115, "D": -0.081}, "reverse_barrier": {"H": -0.188, "D": -0.133}, "reaction_energy": {"H": 0.073, "D": 0.051}}}, "rates": {"about": "Estimates as (kT/h) exp(−barrier/kT), with any zero-point term above, and with no entropy or tunnelling. They are for atoms that already lie as at that end, so the supply of a reactant isn't in them. A barrier under 0.15 eV has none, nor has a path with no top between its ends, or an end that is held or that lies over a dip. The isotope ratio is from the harmonic partition functions of the modes above. An error of 0.1 eV is a factor of 18 at 125 °C, and of 6 at 400 °C.", "forward at 125 °C": {"log10_per_second": {"HSE06": -0.7, "HISS": -4.5, "r²SCAN": -0.1}, "spread_in_decades": 4.4, "rate_over_that_with_D_for_every_moving_H": 2.7}, "forward at 400 °C": {"log10_per_second": {"HSE06": 5.1, "HISS": 2.9, "r²SCAN": 5.5}, "spread_in_decades": 2.6, "rate_over_that_with_D_for_every_moving_H": 1.9}, "reverse at 125 °C": {"log10_per_second": {"HSE06": -17.4, "HISS": -20.8, "r²SCAN": -15.1}, "spread_in_decades": 5.7, "rate_over_that_with_D_for_every_moving_H": 5.1}, "reverse at 400 °C": {"log10_per_second": {"HSE06": -4.8, "HISS": -6.8, "r²SCAN": -3.4}, "spread_in_decades": 3.4, "rate_over_that_with_D_for_every_moving_H": 2.7}}, "electrons_in_HSE06": {"gap of Al₀.₂₅Ga₀.₇₅N, eV": 3.72, "start": {"iao_charges": {"H293": -0.15, "Si187": 1.39, "Si192": 1.34, "Si188": 1.48, "N292": -1.08}, "localised orbitals over the valence edge of Al₀.₂₅Ga₀.₇₅N": [{"eV": 4.0, "spin": "both", "filling": 0.0, "largest_shares": {"Si192": 0.12, "H293": 0.12, "Si187": 0.08, "N244": 0.04}}]}, "top": {"iao_charges": {"H293": 0.1, "Si187": 1.21, "Si192": 1.17, "Si188": 1.48, "N292": -1.09}, "localised orbitals over the valence edge of Al₀.₂₅Ga₀.₇₅N": [{"eV": 3.36, "spin": "both", "filling": 0.0, "largest_shares": {"H293": 0.21, "Si192": 0.17, "Si187": 0.1, "N1": 0.09}}]}, "end": {"iao_charges": {"H293": 0.3, "Si187": 1.09, "Si192": 1.03, "Si188": 1.48, "N292": -1.09}}}, "ends_in_HSE06": {"start": [{"atom": "H293", "bonds_angstrom": {"Si192": 1.609, "Si187": 1.653}, "bond_angles_degrees": [121.8]}, {"atom": "Si187", "bonds_angstrom": {"H293": 1.653, "N292": 1.692, "N251": 1.701, "N258": 1.727}, "bond_angles_degrees": [96.5, 98.7, 108.6, 112.6, 112.8, 123.9]}, {"atom": "Si192", "bonds_angstrom": {"H293": 1.609, "N254": 1.676, "N2": 1.708, "N244": 1.742}, "bond_angles_degrees": [99.0, 105.6, 108.1, 111.5, 113.4, 117.5]}, {"atom": "Si188", "bonds_angstrom": {"N249": 1.673, "N259": 1.694, "N4": 1.749, "N7": 1.901}, "bond_angles_degrees": [95.9, 107.2, 109.1, 112.0, 115.3, 116.4]}, {"atom": "N292", "bonds_angstrom": {"Si187": 1.692, "Si220": 1.729, "Si216": 1.768}, "bond_angles_degrees": [103.9, 118.7, 136.4]}], "end": [{"atom": "H293", "bonds_angstrom": {"N1": 1.022}}, {"atom": "Si187", "bonds_angstrom": {"N251": 1.745, "N292": 1.752, "N258": 1.777, "Si192": 2.395}, "bond_angles_degrees": [91.2, 92.9, 105.0, 108.0, 120.3, 141.1]}, {"atom": "Si192", "bonds_angstrom": {"N254": 1.709, "N2": 1.769, "N244": 1.811, "Si187": 2.395}, "bond_angles_degrees": [93.6, 104.5, 105.5, 109.5, 111.2, 131.2]}, {"atom": "Si188", "bonds_angstrom": {"N249": 1.667, "N259": 1.689, "N4": 1.758, "N7": 1.9}, "bond_angles_degrees": [95.6, 106.8, 109.8, 110.8, 116.2, 116.3]}, {"atom": "N292", "bonds_angstrom": {"Si220": 1.721, "Si187": 1.752, "Si216": 1.776}, "bond_angles_degrees": [101.9, 118.0, 139.8]}]}, "near_atoms_in_HSE06_angstrom": {"start": {"H293": [-0.05, 0.77, -0.7], "N1": [0.23, -1.14, 1.62], "Si187": [-0.16, 0.18, -2.23], "Si192": [-0.98, 1.97, -0.18], "Al16": [-1.03, 0.07, 2.09], "N2": [-0.65, 1.87, 1.49], "N251": [-1.73, -0.46, -2.08], "N292": [1.01, -1.03, -2.44], "Ga17": [1.94, -0.67, 2.19], "Si221": [-2.9, -0.15, -0.69], "N244": [-2.61, 1.64, -0.7], "H172": [-1.1, -2.19, -2.05], "N249": [3.18, -0.5, -0.61], "N258": [0.22, 1.62, -3.1], "N254": [-0.34, 3.37, -0.85], "Al22": [-0.13, -2.84, 2.15], "Si220": [2.68, -0.6, -2.24], "Si188": [3.7, 0.78, 0.32], "Si216": [1.03, -2.79, -2.55], "N171": [-0.71, -2.95, -2.6], "N250": [2.7, 0.95, -2.91], "N256": [2.45, -2.98, -1.47], "Si226": [-2.32, -0.72, -3.82], "Si232": [1.61, 1.33, -4.16], "H182": [0.87, -0.76, -4.82], "N268": [3.83, -1.43, -3.16], "N181": [1.51, -0.06, -5.15]}, "top, those over 0.1 Å from the start": {"H293": [0.0, 0.0, 0.0], "N1": [0.21, -1.01, 1.43], "Si187": [-0.13, 0.17, -2.01], "Si192": [-0.93, 1.86, -0.19], "N258": [0.26, 1.58, -2.99], "Al22": [-0.14, -2.78, 2.05]}, "end, those over 0.1 Å from the start": {"H293": [0.35, -1.15, 0.57], "Si187": [-0.18, 0.31, -2.02], "Si192": [-0.89, 1.84, -0.31], "N292": [0.97, -0.97, -2.3], "Ga17": [2.05, -0.65, 2.23], "H182": [0.77, -0.71, -4.84]}}, "run_times": ["r²SCAN relaxation in our DFT code (292 atoms): 58 s on 16 vCPUs (AMD EPYC).", "r²SCAN single point with a search for lower states in our DFT code, 4 runs (292 atoms): 137 to 489 s each on 16 vCPUs (AMD EPYC, Intel Xeon).", "sketches of the reaction's routes from a model of springs: 5 s on 2 vCPUs (AMD EPYC).", "searches for saddles and their ends with a learned potential, and not DFT (292 atoms): 63 s on one shared H100.", "r²SCAN single point in our DFT code, 4 runs (292 atoms): 76 to 98 s each on 16 vCPUs (AMD EPYC 9755, Intel Xeon 6975P-C).", "r²SCAN relaxation of a reaction's end in our DFT code, 4 runs (292 atoms): 114 to 209 s each on 16 vCPUs (AMD EPYC 9755, Intel Xeon).", "r²SCAN elastic band in our DFT code, 2 runs (292 atoms): 1,175 to 2,384 s each on 16 vCPUs (AMD EPYC 9755, Intel Xeon).", "HSE06 relaxation in our DFT code (292 atoms): 342 s on 16 vCPUs (AMD EPYC).", "HSE06 single point with a search for lower states in our DFT code (292 atoms): 37 s on one H200.", "HSE06 relaxation of a reaction's end in our DFT code, 2 runs (292 atoms): 318 to 382 s each on 16 vCPUs (AMD EPYC, AMD EPYC 9R45).", "HSE06 elastic band in our DFT code (292 atoms): 3,176 s on 32 vCPUs (Intel Xeon).", "HSE06 single point with a search for lower states in our DFT code, 3 runs (292 atoms): 36 to 37 s each on one H100.", "HISS single point with a search for lower states in our DFT code, 3 runs (292 atoms): 50 to 52 s each on one H100.", "HISS single point with a search for lower states in our DFT code (292 atoms): 59 s on one H200.", "r²SCAN displacements of hydrogen in our DFT code, 3 runs (292 atoms): 231 to 977 s each on 16 vCPUs (AMD EPYC 9755, Intel Xeon)."]}